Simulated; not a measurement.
{"formula": "Gd4O4Se3", "space_group": "Amm2", "property": "refractive index and optical absorption", "method": {"name": "r²SCAN by independent particles, moved to HSE06's gap, without excitons, local fields, phonons or spin–orbit coupling", "program": "dft", "known_error": "We have no test on magnets, and in our tests on 54 other crystals with direct gaps over 1.2 eV, it missed the refractive index measured below the gap by 3% on average."}, "notes": ["The onsets share the error of HSE06's gap. In our tests on 150 semiconductors to which it gave 1 to 4 eV, HSE06 missed the measured gap by 0.3 eV on average, and was up to about 1 eV too narrow in ionic ones.", "Coordinates of k are in the reciprocal axes of the conventional cell.", "The remaining notes are on the crystal's structure and ground state.", "The gap in r²SCAN is typically 20 to 30% too narrow, by our tests.", "r²SCAN can choose the wrong magnetic order, or give one to a crystal that really has none."], "structure": {"cell": {"a": 8.355, "b": 3.899, "c": 12.6}, "sites": [["Gd", "2a", 0, 0, 0], ["Gd", "2b", 0.5, 0, 0.0169], ["Gd", "4c", 0.2371, 0, 0.6801], ["O", "2a", 0, 0, 0.5869], ["O", "2b", 0.5, 0, 0.6146], ["O", "4c", 0.2444, 0, 0.0848], ["Se", "2a", 0, 0, 0.3108], ["Se", "4c", 0.3525, 0, 0.3535]], "relaxed_in": "r²SCAN", "starting_structure": "a calculated one, made by putting other elements into a structure from the Materials Project or the Crystallography Open Database and relaxing it with the learned potential PET-OMat"}, "values": {"refractive_index_at_long_wavelengths": 2.72, "electronic_permittivity": 7.38, "refractive_index_at_589_nm": 3.35, "refractive_index_at_589_nm_by_polarisation": {"along a": 4.72, "along b": 2.45, "along c": 2.34}, "birefringence_at_long_wavelengths": 1.129, "birefringence_at_589_nm": 2.372, "abbe_number": null, "onset_of_direct_absorption_at_1_per_μm_eV": 2.32, "onset_above_band_gap_eV": 0.27, "onset_of_direct_absorption_at_10_per_μm_eV": 2.42, "direct_absorption_at_589_nm_per_μm": 0, "efficiency_of_an_ideal_solar_cell_0.5_μm_thick_by_direct_absorption_percent": 14.0}, "ground_state": {"method": "r²SCAN", "program": "dft", "energy_above_hull_meV_per_atom": 0, "magnetic_order": "ferrimagnetic"}, "notes_on_the_results": {"notes": ["Every transition is moved up by 0.51 eV, which makes the least direct gap 2.07 eV, as in HSE06. That is also its band gap, to within 0.02 eV.", "The transition across r²SCAN's least direct gap, at the zone-boundary point k = (0.5, 0, 0), is forbidden or nearly so: its Kane energy 2|p|²/m is under 0.01 eV. The first transition at that point whose mean Kane energy is 1 eV or more lies 0.25 eV higher.", "Some polarisation reaches 1 per μm at 2.31 eV, and at 3.49 eV all of them do, a spread of 1.18 eV. By axis, it is first reached at 2.31 eV along a, 3.35 eV along b and 3.49 eV along c.", "Up to 9 eV, the mean ε₂, smoothed by 0.1 eV, has peaks of 17 at 2.6 eV and 7.6 at 7.4 eV.", "The mean index rises by 1.8763 from 656 to 486 nm, for an Abbe number of 1.3, which doesn't count, since the crystal absorbs at or near those wavelengths.", "Sunlight (AM1.5G) offers 13.4 mA/cm² above the band gap of 2.06 eV, of which a film 500 nm thick on a mirror, with no reflection at its front, absorbs 8.7. With only the radiative loss of a perfect absorber with that gap, a film's efficiency would be 14.0%.", "In a magnet one shift for all transitions is crude, and those within an ion's own shell, which colour many such crystals, are missing. Local fields, which are strong in a molecule or a molecular ion, would lower the index most along its bonds, and can halve the birefringence. r²SCAN misplaces the f levels of Gd, so the transitions from or to them are unreliable.", "The remaining notes are on the crystal's structure and ground state.", "Its opposed Gd moments are equal, as in an antiferromagnet, and it counts as ferrimagnetic only because no symmetry relates their sites."]}, "run_times": {"this_property": ["HSE06 single point with band energies (11 atoms, 48 k-points, bands at 2 k-points, spin-polarised): 53 s on 16 vCPUs (AMD EPYC).", "PBEsol+U single point (11 atoms, 12 k-points, spin-polarised): 12 s on 4 vCPUs (AMD EPYC).", "HSE06 single point (11 atoms, 48 k-points, spin-polarised): 93 s on 16 vCPUs (AMD EPYC).", "r²SCAN single point with independent-particle optics (11 atoms, 240 k-points, 120-point k-mesh for the optics, 161 bands, k·p interpolation between the k-points, spin-polarised): 89 s on 16 vCPUs (Intel Xeon).", "r²SCAN single point with independent-particle optics (11 atoms, 240 k-points, 1 k-point for the optics, 66 empty bands, spin-polarised): 44 s on 16 vCPUs (AMD EPYC).", "Together these used 75 vCPU-minutes."]}}